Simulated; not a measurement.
{"material": "Hf on AlN(10-10)", "family": "contacts to nitride semiconductors", "design": {"semiconductor": "AlN", "face": "(10-10)", "contact": "Hf"}, "name": "Hf on AlN(10-10)", "semiconductor": "AlN", "semiconductor_face": "(10-10)", "contact": "Hf", "contact_structure": "hcp", "contact_space_group": "P6_3/mmc", "spin": "none, so any magnetic order is left out", "terminating_element": null, "segregated_element": null, "method": "Periodic cells of alternating semiconductor and contact, each with two interfaces and its own orientation of the contact, which takes the strain. The learned potential PET-MAD chose each cell's endings and arrangement. Our DFT code then relaxed all but the semiconductor's middle in r²SCAN (PAW, 480 eV). A barrier joins r²SCAN's Fermi level to the bulk's HSE06 band edges through the electrostatic potential in that middle, with spin–orbit coupling in the valence edge. It and the interface energy are means of the cell's two interfaces. The interface energy is against the bulk semiconductor and the strained contact, whose strain energy is the learned potential's, at the chemical potentials given, which are in the middle of any range that is left free, and against the pure element for any added atoms. That with no reservoir has each cell at the potentials that favour it least, of those that the two crystals allow. A relaxation has settled once its forces are under 0.12 eV/Å and the next step promises under 0.03 eV, or once they are under 0.35 eV/Å and two steps have gained under 0.03 eV.", "check_against_measurements": {"summary": "This method failed its comparison with measurements on such contacts. Against published electron barriers of 13 contacts on GaN and AlN, it was 1.16 eV off (root mean square), though studies of n-type and p-type layers differ by more than that among themselves. Within one study, the difference between two contacts was 1.00 eV off, which is worse than the 0.42 eV of predicting none. AlGaN₂, BN, most compounds and interface energies are unchecked. That comparison came before the search was made to favour stoichiometric faces, and a rerun of most of its cases was still worse than predicting none. The calculated gaps of GaN and AlN are 3.15 and 5.61 eV, against a measured 3.43 (Liu et al., MRS Proceedings) and 6.02 (Physical Review B 82, 075208, 2010). So these values are this method's, and aren't known to be a real contact's.", "properties": {}}, "notes": ["with one cell, the barrier is that of the arrangement found, and another search could give a different one", "every interface is clean and at 0 K; the search lets the outer 3 to 4 Å of each crystal mix, which for a reactive metal can take up most or all of the contact, as that may be only 11 Å thick", "the search is short and can miss the lowest arrangement, and the barriers have no image lowering or band bending", "the k-mesh is shifted to leave out the zone's centre, so states at a band's very edge aren't sampled; a negative barrier means that the Fermi level lies in the band, and its size is rough", "VASP supplied the band edges' small steps from the k-mesh to the true extrema, and the spin–orbit shift", "in choosing the cells, any more or less N than a stoichiometric face has was priced at whichever end of the semiconductor's range of chemical potentials favours it least"], "electron_barrier_eV": 2.56, "hole_barrier_eV": 3.05, "hse06_band_gap_eV": 5.61, "interface_energy_J_per_m2": 0.34, "interface_energy_with_no_reservoir_J_per_m2": 0.77, "values_are": "means over the cells", "cells_without_a_result": 0, "barrier_standard_error_eV": 0.27, "barrier_standard_error_is": "from the 0.27 eV by which such a contact's cells usually scatter", "chemical_potentials_against_the_elements_eV": {"Al": -1.63, "N": -1.63, "Hf": 0.0}, "cells": [{"contact_face": "(10-10)", "contact_strains_percent": [-1.4, -2.9], "area_angstrom2": 30.9, "formula": "Al35Hf17N36", "electron_barrier_eV": 2.56, "hole_barrier_eV": 3.05, "interface_energy_J_per_m2": 0.34, "rough_electron_barriers_at_the_semiconductors_upper_and_lower_faces_from_the_field_in_its_middle_eV": [2.69, 2.44], "k_mesh": [6, 6, 1], "largest_force_eV_per_angstrom": 0.117, "relaxation_settled": true, "thickest_mixed_layer_angstrom": 0.0, "contact_atoms": 17, "contact_atoms_over_3.6_angstrom_from_the_semiconductors": 8, "structure_from_the_learned_potential": {"lattice_angstrom": [[3.106, 4.974, 0.0], [-3.106, 4.974, 0.0], [-1.539, 0.043, 36.159]], "species": ["Hf", "Hf", "Hf", "Hf", "Hf", "Al", "N", "N", "N", "N", "Al", "Al", "N", "N", "Al", "Al", "N", "N", "Al", "Al", "Al", "N", "Al", "N", "Al", "N", "Al", "N", "Al", "N", "Al", "N", "Al", "N", "Al", "N", "Al", "N", "Al", "N", "Al", "N", "Al", "N", "Al", "N", "Al", "N", "Al", "N", "Al", "N", "Al", "N", "Al", "N", "Al", "N", "Al", "N", "Al", "Al", "N", "N", "N", "N", "Al", "Al", "Al", "Al", "N", "N", "N", "N", "Al", "Al", "Hf", "Hf", "Hf", "Hf", "Hf", "Hf", "Hf", "Hf", "Hf", "Hf", "Hf", "Hf"], "cartesian_positions_angstrom": [[-1.519, 5.242, -14.422], [1.486, 5.242, -14.426], [-0.016, 7.814, -13.376], [-0.015, 2.67, -13.37], [-0.001, 5.174, -11.525], [0.0, 9.924, -11.331], [-0.002, 3.079, -11.268], [-0.002, 7.952, -11.239], [-1.629, 5.587, -10.323], [1.63, 5.587, -10.322], [1.519, 2.517, -10.306], [-1.522, 2.517, -10.306], [1.549, 3.083, -8.534], [-1.551, 3.083, -8.535], [1.562, 4.978, -8.503], [-1.564, 4.978, -8.503], [-0.001, 5.572, -7.643], [-0.001, 0.597, -7.62], [-0.001, 7.467, -7.618], [-0.001, 2.494, -7.608], [0.0, 4.989, -5.82], [-0.0, 3.092, -5.839], [0.0, 0.011, -5.812], [-0.0, 8.06, -5.843], [-1.553, 2.501, -4.931], [1.553, 5.576, -4.931], [1.553, 2.501, -4.931], [-1.553, 5.576, -4.931], [1.553, 4.988, -3.138], [1.553, 3.089, -3.138], [-1.553, 4.988, -3.138], [-1.553, 3.089, -3.138], [0.0, 2.501, -2.242], [0.0, 0.602, -2.242], [0.0, 7.475, -2.242], [0.0, 5.576, -2.242], [0.0, 0.014, -0.448], [0.0, 8.062, -0.448], [0.0, 4.988, -0.448], [0.0, 3.089, -0.448], [1.553, 2.501, 0.448], [-1.553, 5.576, 0.448], [-1.553, 2.501, 0.448], [1.553, 5.576, 0.448], [-1.553, 4.988, 2.242], [-1.553, 3.089, 2.242], [1.553, 4.988, 2.242], [1.553, 3.089, 2.242], [0.0, 7.475, 3.138], [0.0, 5.576, 3.138], [0.0, 2.501, 3.138], [0.0, 0.602, 3.138], [0.0, 4.988, 4.931], [0.0, 3.089, 4.931], [0.0, 0.014, 4.931], [0.0, 8.062, 4.931], [-1.553, 2.501, 5.822], [1.553, 5.576, 5.834], [1.553, 2.501, 5.822], [-1.553, 5.576, 5.834], [1.554, 4.985, 7.61], [-1.552, 4.985, 7.61], [-1.552, 3.087, 7.634], [1.554, 3.087, 7.634], [0.0, 5.574, 8.518], [0.0, 0.6, 8.518], [0.002, 2.495, 8.514], [0.002, 7.469, 8.514], [0.002, 9.962, 10.285], [0.002, 4.989, 10.285], [0.002, 8.07, 10.345], [0.002, 3.097, 10.344], [1.554, 5.585, 11.18], [-1.552, 5.585, 11.18], [1.554, 7.51, 11.262], [-1.551, 7.51, 11.262], [1.551, 5.318, 13.23], [-1.555, 5.319, 13.229], [-0.0, 2.81, 14.288], [0.0, 7.783, 14.288], [-0.006, 5.283, 16.049], [-0.004, 0.309, 16.049], [1.549, 2.807, 17.107], [-1.557, 2.79, 17.11], [-1.553, 5.286, 18.866], [1.552, 5.281, 18.917], [-0.003, 2.791, 19.946], [0.002, 7.766, 19.945]]}, "structure_relaxed_in_r2scan": {"lattice_angstrom": [[3.106, 4.974, 0.0], [-3.106, 4.974, 0.0], [-1.55, 0.047, 35.958]], "species": ["Hf", "Hf", "Hf", "Hf", "Hf", "Al", "N", "N", "N", "N", "Al", "Al", "N", "N", "Al", "Al", "N", "N", "Al", "Al", "Al", "N", "Al", "N", "Al", "N", "Al", "N", "Al", "N", "Al", "N", "Al", "N", "Al", "N", "Al", "N", "Al", "N", "Al", "N", "Al", "N", "Al", "N", "Al", "N", "Al", "N", "Al", "N", "Al", "N", "Al", "N", "Al", "N", "Al", "N", "Al", "Al", "N", "N", "N", "N", "Al", "Al", "Al", "Al", "N", "N", "N", "N", "Al", "Al", "Hf", "Hf", "Hf", "Hf", "Hf", "Hf", "Hf", "Hf", "Hf", "Hf", "Hf", "Hf"], "cartesian_positions_angstrom": [[-1.519, 5.278, -14.353], [1.515, 5.278, -14.353], [-0.002, 7.829, -13.345], [-0.002, 2.729, -13.335], [-0.001, 5.227, -11.537], [-0.001, 9.956, -11.36], [-0.001, 3.119, -11.235], [-0.001, 7.969, -11.205], [-1.636, 5.592, -10.299], [1.634, 5.593, -10.3], [1.511, 2.521, -10.318], [-1.514, 2.521, -10.318], [1.548, 3.09, -8.521], [-1.55, 3.09, -8.521], [1.564, 4.985, -8.523], [-1.565, 4.985, -8.523], [-0.001, 5.575, -7.636], [-0.001, 0.601, -7.608], [-0.001, 7.472, -7.632], [-0.001, 2.499, -7.619], [-0.0, 4.991, -5.836], [-0.0, 3.092, -5.827], [-0.0, 0.011, -5.825], [-0.0, 8.058, -5.831], [-1.553, 2.501, -4.931], [1.553, 5.576, -4.931], [1.553, 2.501, -4.931], [-1.553, 5.576, -4.931], [1.553, 4.988, -3.138], [1.553, 3.089, -3.138], [-1.553, 4.988, -3.138], [-1.553, 3.089, -3.138], [0.0, 2.501, -2.242], [0.0, 0.602, -2.242], [0.0, 7.475, -2.242], [0.0, 5.576, -2.242], [0.0, 0.014, -0.448], [0.0, 8.062, -0.448], [0.0, 4.988, -0.448], [0.0, 3.089, -0.448], [1.553, 2.501, 0.448], [-1.553, 5.576, 0.448], [-1.553, 2.501, 0.448], [1.553, 5.576, 0.448], [-1.553, 4.988, 2.242], [-1.553, 3.089, 2.242], [1.553, 4.988, 2.242], [1.553, 3.089, 2.242], [0.0, 7.475, 3.138], [0.0, 5.576, 3.138], [0.0, 2.501, 3.138], [0.0, 0.602, 3.138], [0.0, 4.988, 4.931], [0.0, 3.089, 4.931], [0.0, 0.014, 4.931], [0.0, 8.062, 4.931], [-1.553, 2.5, 5.836], [1.553, 5.575, 5.824], [1.553, 2.5, 5.836], [-1.553, 5.575, 5.825], [1.553, 4.985, 7.621], [-1.553, 4.985, 7.621], [-1.553, 3.086, 7.63], [1.553, 3.086, 7.629], [0.0, 5.574, 8.509], [-0.0, 0.601, 8.509], [0.0, 2.497, 8.537], [0.0, 7.471, 8.537], [-0.0, 9.961, 10.3], [0.0, 4.987, 10.3], [-0.0, 8.076, 10.329], [-0.0, 3.102, 10.329], [1.553, 5.601, 11.16], [-1.553, 5.601, 11.159], [1.553, 7.531, 11.296], [-1.553, 7.532, 11.297], [1.553, 5.337, 13.208], [-1.553, 5.336, 13.206], [0.001, 2.84, 14.216], [-0.0, 7.814, 14.216], [-0.001, 5.314, 16.011], [0.002, 0.34, 16.011], [1.553, 2.832, 16.988], [-1.553, 2.822, 16.986], [-1.553, 5.314, 18.784], [1.553, 5.316, 18.816], [-0.001, 2.83, 19.764], [0.001, 7.803, 19.764]]}}], "notes_on_the_results": {"notes": ["the search could add or remove atoms at the chemical potentials given, as if from a reservoir, and the interface energy includes what that gained; had the two crystals been their only source, with pure elements left over, the same cells would give 0.77 J/m², or less if those elements reacted in turn"]}, "run_times": ["structure search with the learned potential PET-MAD (88 atoms): 455 s on 16 vCPUs (AMD EPYC).", "r²SCAN relaxation in our DFT code (88 atoms): 191 s on 16 vCPUs (AMD EPYC).", "r²SCAN single point in our DFT code (88 atoms): 329 s on 16 vCPUs (AMD EPYC)."]}